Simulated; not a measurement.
{"subject": "Diffusion of one Zr adatom on Si(100)-(2×1), with one Cl on each dimer atom", "series": ["Adatoms on Si(100)-(2×1), with one Cl on each dimer atom, in which the adatom changes"], "substrate": "The cell has Cl₈H₁₆Si₅₆ and one adatom, in 10.87 × 10.87 Å at 90°, and is 26.4 Å high. The slab was cut from the bulk crystal, with 7 atomic layers and an H-capped back. The lowest 2 layers and their H are held. Its lattice constants are r²SCAN+rVV10's. The clean slab was relaxed in each semilocal method, also from one random shake, which found nothing lower by over 0.02 eV.", "method": {"r²SCAN+rVV10": "Plane-wave PAW in the DFT code, with a cutoff of 510 eV (the middle of a smooth one), 2 × 2 k-points shifted off Γ, Gaussian smearing of 0.01 eV extrapolated to zero, and a dipole correction. Spin is collinear, with a free moment. Each site and saddle is converged to 0.03 eV/Å on DFT's own forces, and each saddle's DFT curvature along its path is negative or nearly zero, unless a doubt says otherwise. Forces had an SCF tolerance of 1e-6 eV an atom, which is looser than the default. Each energy had the default, and the program's search for lower electronic states.", "rev-vdW-DF2": "Converged in the same way in the same cell, with a cutoff of 510 eV. Its points began at r²SCAN+rVV10's, and it had no search of its own for other sites or paths.", "PBEsol": "Converged in the same way in the same cell, with a cutoff of 510 eV. Its points began at r²SCAN+rVV10's, and it had no search of its own for other sites or paths.", "HSE06+D3(BJ)": "Single points on r²SCAN+rVV10's structures, at 510 eV, with the search for lower electronic states. D3 has its published weights, under which its coefficients can jump along a path, so the barriers are HSE06's without it. Only each route's highest saddle was repeated.", "search": "The learned potential PET-MAD-S v1.6.0, corrected to this case's 77 r²SCAN+rVV10 points, proposed the structures. From 14 unlike places it found 3 sites and traced 5 paths between sites. Exchange with the surface's atoms isn't covered. Every energy here is DFT's, but which sites a saddle joins, and the stability of each point in other directions, rest on that corrected potential. Two uncorrected potentials also relaxed starts on and between the surface's caps. DFT tried 2 proposals of theirs, which gave no site under the lowest until then. Further rounds let routes stop at minima beneath the surface that lie above the lowest site, but DFT converged no lower route, so the sites and routes are the earlier rounds'.", "left_out": "The energies have no zero-point or thermal part, and no spin–orbit coupling. The cell is neutral, and the surface has no defects but those named."}, "known_errors": ["Against 87 measured barriers on flat faces, mostly of metals, r²SCAN+rVV10's median error is 26% (0.08 eV), more often too high than too low, which misses our mark of 20%. Between cases that share an adatom or a substrate and differ by over 0.1 eV, it has the right order in 169 of 186 pairs, with a mean error of 47% of the mean difference. The measurements have errors too, and those of different laboratories sometimes differ severalfold. Only 9 of them aren't on metals (Ge(001), Si(001), TiO2(110), graphene), and there the median error is 31% (0.09 eV), or 26% in PBEsol.", "Against 26 measured adsorption energies of metal atoms, nearly all on metals, r²SCAN+rVV10's median error is 26% (0.53 eV; always guessing the measured median gives 15%), and it binds too strongly in 21. That misses our mark of 10%.", "A harder search from other starts, begun on another potential, was made for 19 random cases of this sort (4 slower ones, on the less symmetric faces above all, had not ended, and may do worse). It changed 1 of 18 barriers by over 0.03 eV (+0.12 eV), and 3 more had a value in only one of the searches. Rearranged structures are only met by chance, and it met one over 0.1 eV below the usual search's lowest in 4 of those cases. In one its lowest site was 0.1 eV (3%) lower.", "Thicker or wider slabs of this sort weren't tried with an adatom."], "meanings": "An adsorption energy is from the clean slab and the free atom, and is negative where the atom binds. A barrier for hopping is the highest saddle on the lowest route that was found from the adatom's lowest site to a copy of it, less that site's energy. A structure counts as rearranged, and not as a site, if an atom of the slab has left its place, or if the adatom lies over 2 Å below where it would touch the slab from above (by covalent radii). The capping Cl isn't counted in that height, so a site may lie between the caps or under them. At a site no such Cl has come off the slab.", "doubts": ["Some of these results are doubtful; see the notes after them."], "energies_eV": {"adsorption energy": {"r²SCAN+rVV10": -4.066, "rev-vdW-DF2": -4.271, "PBEsol": -5.059, "HSE06+D3(BJ)": -4.233}, "adsorption energy in the rearranged structure": {"r²SCAN+rVV10": -6.521}}, "not_found": ["r²SCAN+rVV10 has no barrier for hopping in the easiest direction, as the paths that were tried lead down into a rearranged structure."], "agreement_between_methods": ["The adsorption energy spans 0.993 eV among these 4 methods, or 23% of their mean size.", "They agree on the sign of each energy that more than one of them gives."], "sites_and_saddles_in_r²SCAN+rVV10": {"lowest site": {"nearest_neighbours_A": "2 Cl at 2.66, 2 Cl at 2.71, 1 Si at 2.86, 1 Si at 3.07", "height_over_the_clean_slab's_outermost_atom_A": -0.93, "most_displaced_atom_of_the_slab": "Cl, by 0.35 Å", "adatom's_Hirshfeld_moment_muB": 1.62, "cell's_moment_muB": 3.0, "atoms_around_the_adatom_A": "Zr 0.00 0.00 0.00; Cl -0.17 -2.50 0.90; Cl 2.50 0.17 0.90; Cl -0.04 2.59 0.79; Cl -2.59 0.04 0.79; Si 1.22 -1.22 -2.27; Si -1.51 1.51 -2.21; Si 0.34 -3.08 -1.14; Si 3.08 -0.34 -1.14; Si -0.16 0.16 -3.57; Si -3.39 0.66 -1.13; Si -0.66 3.39 -1.13"}, "rearranged structure": {"energy_over_the_lowest_site_eV": -2.455, "nearest_neighbours_A": "2 Cl at 2.30, 2 Si at 2.67", "height_over_the_clean_slab's_outermost_atom_A": -0.04, "most_displaced_atom_of_the_slab": "Cl, by 3.14 Å, with its neighbours 1 Zr at 2.30 Å", "adatom's_Bader_charge_e": 1.95, "adatom's_Hirshfeld_moment_muB": 0.0, "highest_filled_and_lowest_empty_level_at_the_sampled_k_points_from_the_vacuum_eV": {"r²SCAN+rVV10": [-6.12, -4.68]}, "atoms_around_the_adatom_A": "Zr 0.00 0.00 0.00; Cl -1.38 1.38 1.22; Cl 1.19 -1.20 1.56; Si 1.69 1.07 -1.76; Si -1.07 -1.69 -1.77; Si -0.07 0.07 -3.10; Si 3.39 -0.67 -1.94; Si 0.67 -3.39 -1.94"}}, "clean_surface": {"band_edges_on_a_Γ_centred_2x2_mesh_from_the_vacuum_eV": {"r²SCAN+rVV10": [-6.15, -4.9], "HSE06+D3(BJ)": [-6.49, -4.8]}, "the_same_at_the_k_points_of_the_adatom's_runs,_which_can_miss_the_edges": {"r²SCAN+rVV10": [-6.22, -4.71], "HSE06+D3(BJ)": [-6.55, -4.6]}}, "free_atom": {"moment_muB": {"r²SCAN+rVV10": 4.0, "rev-vdW-DF2": 2.0, "PBEsol": 4.0, "HSE06+D3(BJ)": 4.0}, "note": "Each is that method's lowest state, while the real atom has 2 unpaired electrons (by ASE's table)."}, "notes_on_the_results": {"doubts": ["The search met a structure in which the atom has gone beneath the surface, or displaced or reacted with its atoms, and which is 2.46 eV lower in r²SCAN+rVV10. So any barriers are those of a metastable adatom, and the barrier to that structure, which wasn't calculated, may be lower.", "In r²SCAN+rVV10 the lowest site has partly filled or nearly touching levels, so the energy and moment there may depend on the cell and the k-mesh, and no polaron was sought.", "In HSE06+D3(BJ) the lowest site has partly filled or nearly touching levels, so the energy and moment there may depend on the cell and the k-mesh, and no polaron was sought."]}, "run_times": ["r²SCAN+rVV10 relaxation of a clean slab (80 atoms): 61 s on 16 vCPUs (AMD EPYC).", "search for sites and paths on the learned potential PET-MAD-S v1.6.0 (81 atoms): 562 s on 8 vCPUs (AMD EPYC).", "r²SCAN+rVV10 single points that steer the search in the DFT code, 8 runs (81 atoms): 75 to 341 s each on 16 vCPUs (AMD EPYC, AMD EPYC 9755, Intel Xeon, Intel Xeon 6975P-C).", "search for sites and paths on the learned potential PET-MAD-S v1.6.0, corrected to the DFT points so far, 7 runs (81 atoms): 315 to 1,672 s each on 8 vCPUs (AMD EPYC, Intel Xeon).", "r²SCAN+rVV10 points that settle a minimum, and its search for lower states, in the DFT code, 5 runs (81 atoms): 411 to 2,102 s each on 16 vCPUs (Intel Xeon).", "r²SCAN+rVV10 points that settle a saddle, and its search for lower states, in the DFT code, 5 runs (81 atoms): 1,199 to 2,868 s each on 16 vCPUs (AMD EPYC, Intel Xeon).", "search for sites between the caps, on the learned potential PET-MAD-S v1.6.0 (81 atoms): 147 s on 16 vCPUs (AMD EPYC).", "search for sites between the caps, on the learned potential PET-OMat-S v1.0.0 (81 atoms): 72 s on 16 vCPUs (AMD EPYC).", "r²SCAN+rVV10 single point of a clean slab, with the search for lower states, in the DFT code (80 atoms): 48 s on 16 vCPUs (AMD EPYC).", "r²SCAN+rVV10 states of a free atom in the DFT code (1 atoms): 112 s on 8 vCPUs (AMD EPYC).", "r²SCAN+rVV10 single point of a clean slab, for its band edges, in the DFT code (80 atoms): 9 s on one H200.", "rev-vdW-DF2 relaxation of a clean slab, 2 runs (80 atoms): 29 to 65 s each on 16 vCPUs (AMD EPYC).", "rev-vdW-DF2 single point of a clean slab, with the search for lower states, in the DFT code (80 atoms): 61 s on 16 vCPUs (AMD EPYC).", "rev-vdW-DF2 states of a free atom in the DFT code (1 atoms): 83 s on 8 vCPUs (AMD EPYC).", "rev-vdW-DF2 points that settle a minimum, and its search for lower states, in the DFT code (81 atoms): 251 s on 16 vCPUs (AMD EPYC).", "PBEsol relaxation of a clean slab, 2 runs (80 atoms): 17 to 48 s each on 16 vCPUs (AMD EPYC).", "PBEsol single point of a clean slab, with the search for lower states, in the DFT code (80 atoms): 51 s on 16 vCPUs (AMD EPYC).", "PBEsol states of a free atom in the DFT code (1 atoms): 55 s on 8 vCPUs (AMD EPYC).", "PBEsol points that settle a minimum, and its search for lower states, in the DFT code (81 atoms): 257 s on 16 vCPUs (AMD EPYC).", "HSE06+D3(BJ) single point of a clean slab, with the search for lower states, in the DFT code (80 atoms): 27 s on one H200.", "HSE06+D3(BJ) states of a free atom in the DFT code (1 atoms): 553 s on 8 vCPUs (Intel Xeon).", "HSE06+D3(BJ) single point of a clean slab, for its band edges, in the DFT code (80 atoms): 8 s on one H200.", "HSE06+D3(BJ) single points, with the search for lower states, in the DFT code (81 atoms): 38 s on one H100."]}